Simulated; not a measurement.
{"material": "amorphous SiO₂/largely crystalline HfO₂ with an oxide layer of 50% Ge and 50% Sr, at 3.6×10¹⁴ cations/cm²", "family": "thinner and thicker dipole layers between amorphous silica and largely crystalline hafnia", "design": {"dopant": "Sr", "codopant": "Ge", "share": 50, "cations": 4}, "added_cations_1e14_per_cm2": {"Ge": 1.81, "Sr": 1.81}, "method": "Learned potentials made this structure. NEP89 quenched the two films, and PET-MAD relaxed them, and then, with every mass set to 25 u, melted the middle of the stack at 5000 K, held it at 3200 K for 4.5 ps, cooled it to 1400 K in 9 ps and then to 100 K, and relaxed it. r²SCAN at 500 eV (PAW, Γ point, dipole correction) then relaxed it for up to 12 steps, towards 0.12 eV/Å. Atoms tagged 0 stayed where the potentials put them, and those tagged 2 moved as one body. The undoped stacks' and crystalline oxides' values were calculated beforehand in the DFT code, with the same PAW files. A threshold shift is the vacuum step of a blank, which is the same stack with a layer of HfO₂, less this stack's. The blank's layer has as many cations as this one. What HSE06 adds to the blank is taken from a blank with eight. No cell was tested for whether bonds still join the silica to the hafnia.", "check_against_measurements": "At this dose the method failed its check. With La, Al and Y, mean shifts from the blank were 0.165 V off, where predicting no shift gives 0.166, though the three came out in the measured order. From the stack with no layer, which wasn't the check's zero, they were 0.05 V off. The measured values were interpolated or scaled from other doses, and the other elements and quantities are unchecked at this one. No measured shift was compared for Ge. Measured with Sr alone, in other stacks: the most negative of five caps of unknown dose (Kirsch et al., Applied Physics Letters, 2008), whose shifts were 0.25 to 0.6 V in size (Sivasubramani et al., VLSI Symposium 2007).", "limits": "There is no silicon channel, gate metal or fixed charge, and the layer was put at the interface by hand. The potentials have no explicit long-range electrostatics. PET-MAD's energies favour large dipoles more than r²SCAN's do, so it probably exaggerates differences between layers. The slab's free faces can set its gap. The melt's height is fixed by an assumed volume for each oxide, which the added thickness mostly repeats.", "note": "This is one small glass. Its step scatters from glass to glass by 0.6 to 1.2 V, depending on the layer, so only the mean of many is a prediction. A state's shares are as the DFT code divides it among the atoms, and another division would give other shares.", "zero_of_the_shifts": "The blank only adds HfO₂ to HfO₂, which should shift nothing, yet its vacuum step lies 0.21 ± 0.05 V from that of the stack with no layer, for an unknown cause. So the zero of these shifts is unsure by about that much, and those from the blank were mostly more negative than the measured ones.", "threshold_shift_of_all_cells_V": {"mean": -0.44, "standard_error": 0.072, "cells": 128, "mean_from_the_stack_with_no_layer": -0.226}, "r2SCAN": {"vacuum_step_hafnia_less_silica_eV": -1.081, "slab_gap_eV": 4.373, "highest_filled_state_shares": {"O": 0.96, "Si": 0.0, "Hf": 0.03, "Sr": 0.0, "Ge": 0.0}, "lowest_empty_state_shares": {"O": 0.4, "Si": 0.0, "Hf": 0.6, "Sr": 0.0, "Ge": 0.0}, "threshold_shift_V": -0.108, "largest_force_left_eV_per_angstrom": 0.062, "dopants": {"Ge": {"effective_coordination_number": 3.97, "oxygen_bond_angstrom": 1.761, "share_of_its_oxygens_on_Si": 0.38, "share_of_its_oxygens_on_Hf": 0.62}, "Sr": {"effective_coordination_number": 5.14, "oxygen_bond_angstrom": 2.588, "share_of_its_oxygens_on_Si": 0.18, "share_of_its_oxygens_on_Hf": 0.91}}, "Si_O_Si_bridges": 44, "oxygens_on_one_Si": 8, "O_O_bonds": 0}, "structure_from_the_learned_potentials": {"cell_angstrom": [10.5, 10.5, 28.0], "elements": "O O Si O O O O O O O Si O O O Si Si O O Si Si O O Si Si O O Si O Si Si O Si Si Si Si Si O Si Si O Si O Si O O O O O Si O O O O O O Si O O O O O O O Si O O Si O O O O O O Hf Hf Hf O O O Hf O O O O O Hf O O O Hf Hf Hf O O O Hf O O O O O Hf O O O O O O O Hf O O O O Hf O Hf O O Hf Hf O O O Hf O O O O O Hf O Hf Hf Hf Hf O Hf O O O Hf O Hf Sr O O O O Sr O Ge O Ge", "tags": "1010001011010010111101101000001110001111111110101111000010000010000101112211222121112211111212222121121221212212111112122111222222211112111222211111111111", "positions_angstrom": [[8.751, 8.995, 10.11], [10.096, 2.97, 6.193], [1.233, 9.881, 11.424], [10.276, 7.886, 8.316], [8.275, 9.634, 7.672], [0.673, 5.413, 7.434], [8.077, 4.841, 10.566], [6.567, 9.819, 5.528], [0.993, 6.329, 9.888], [2.772, 10.006, 11.918], [7.968, 6.648, 6.542], [7.839, 8.089, 12.256], [10.433, 0.871, 7.737], [6.603, 4.826, 8.534], [7.975, 7.553, 13.744], [10.237, 1.318, 6.182], [4.845, 10.058, 13.873], [0.565, 3.15, 13.553], [7.588, 1.78, 11.938], [1.213, 6.683, 11.458], [8.426, 7.992, 5.686], [3.883, 1.96, 11.382], [4.582, 2.534, 12.746], [3.906, 7.888, 8.092], [5.255, 4.868, 10.864], [9.047, 0.356, 5.558], [1.273, 0.52, 8.568], [5.052, 3.951, 6.712], [8.095, 9.594, 6.06], [8.754, 8.41, 8.624], [4.193, 2.213, 14.279], [5.3, 8.108, 10.645], [3.254, 2.516, 9.957], [2.573, 0.771, 6.028], [4.541, 2.48, 7.163], [5.128, 10.182, 6.193], [0.879, 8.292, 11.728], [10.364, 2.231, 12.438], [7.652, 9.312, 11.238], [4.765, 7.926, 12.145], [6.601, 5.361, 10.073], [6.205, 9.437, 10.531], [3.709, 4.949, 11.397], [2.868, 4.043, 10.348], [0.342, 5.742, 12.417], [2.347, 10.496, 7.464], [6.186, 2.342, 12.522], [4.578, 6.407, 7.943], [8.986, 3.524, 10.106], [10.242, 3.11, 11.051], [6.364, 6.952, 10.229], [7.901, 2.307, 10.426], [7.896, 7.128, 8.111], [5.435, 1.147, 6.875], [3.135, 2.264, 6.367], [9.962, 4.317, 7.155], [7.754, 0.18, 12.044], [4.354, 2.448, 8.769], [2.32, 7.533, 7.853], [6.473, 6.124, 6.184], [8.878, 5.3, 6.432], [1.109, 0.936, 5.348], [4.07, 8.319, 9.626], [0.96, 6.769, 8.328], [9.624, 3.639, 8.602], [4.681, 8.892, 7.078], [5.628, 5.337, 7.335], [1.934, 1.799, 9.366], [3.78, 10.468, 5.269], [0.412, 0.678, 12.118], [2.829, 6.268, 11.662], [1.041, 10.0, 9.8], [5.875, 5.649, 20.721], [7.13, 2.147, 22.302], [3.794, 5.558, 18.484], [1.689, 1.732, 16.756], [8.598, 5.652, 20.907], [5.876, 2.148, 20.72], [5.838, 0.399, 22.677], [4.178, 0.428, 15.523], [5.836, 7.404, 22.676], [2.063, 4.742, 18.568], [3.964, 4.141, 12.85], [6.863, 6.406, 14.016], [0.583, 3.9, 22.668], [9.714, 7.4, 21.195], [2.158, 0.582, 15.357], [9.762, 7.384, 19.01], [8.002, 8.76, 14.843], [0.113, 9.228, 18.362], [5.357, 1.901, 18.266], [7.132, 9.146, 22.302], [7.639, 6.429, 16.724], [3.35, 2.15, 20.916], [5.878, 9.145, 20.718], [9.713, 3.9, 21.194], [0.584, 0.399, 22.669], [2.042, 5.731, 14.596], [8.6, 9.149, 20.908], [1.881, 7.619, 18.3], [4.72, 3.86, 18.946], [4.462, 7.402, 21.206], [0.201, 6.056, 16.475], [8.28, 7.398, 22.725], [3.025, 3.9, 22.728], [4.503, 7.446, 19.054], [5.837, 3.902, 22.677], [2.085, 3.494, 15.924], [8.277, 3.9, 22.72], [1.875, 9.149, 22.302], [9.75, 4.072, 19.006], [0.583, 7.4, 22.669], [9.428, 6.899, 14.219], [7.343, 2.25, 17.982], [3.557, 4.417, 15.085], [10.122, 1.815, 16.859], [9.169, 2.206, 18.516], [0.626, 5.644, 20.712], [5.64, 4.432, 15.548], [1.876, 5.648, 22.301], [7.132, 5.65, 22.302], [0.533, 8.643, 16.356], [4.587, 0.216, 19.105], [3.636, 5.983, 16.548], [9.713, 0.401, 21.196], [3.348, 9.152, 20.916], [3.024, 0.4, 22.731], [3.348, 5.651, 20.915], [0.623, 2.148, 20.714], [8.279, 0.398, 22.724], [4.464, 0.401, 21.207], [9.643, 0.366, 19.153], [9.221, 7.643, 16.163], [2.188, 7.452, 15.888], [3.293, 9.171, 18.507], [4.464, 3.902, 21.205], [1.745, 10.472, 18.228], [0.088, 5.018, 14.267], [2.702, 8.24, 14.177], [0.625, 9.145, 20.714], [8.596, 2.149, 20.908], [1.877, 2.149, 22.3], [3.022, 7.4, 22.729], [0.389, 5.69, 18.486], [8.048, 0.617, 15.601], [3.657, 9.026, 16.595], [3.698, 1.865, 17.144], [8.749, 9.202, 17.377], [8.791, 2.152, 12.98], [7.014, 8.063, 18.722], [5.853, 0.672, 16.595], [3.726, 9.032, 13.033], [8.679, 4.421, 15.002], [7.174, 5.267, 15.376]]}, "structure_after_r2SCAN": {"cell_angstrom": [10.5, 10.5, 28.0], "elements": "O O Si O O O O O O O Si O O O Si Si O O Si Si O O Si Si O O Si O Si Si O Si Si Si Si Si O Si Si O Si O Si O O O O O Si O O O O O O Si O O O O O O O Si O O Si O O O O O O Hf Hf Hf O O O Hf O O O O O Hf O O O Hf Hf Hf O O O Hf O O O O O Hf O O O O O O O Hf O O O O Hf O Hf O O Hf Hf O O O Hf O O O O O Hf O Hf Hf Hf Hf O Hf O O O Hf O Hf Sr O O O O Sr O Ge O Ge", "tags": "1010001011010010111101101000001110001111111110101111000010000010000101112211222121112211111212222121121221212212111112122111222222211112111222211111111111", "positions_angstrom": [[8.776, 8.989, 10.11], [10.096, 2.97, 6.193], [1.267, 9.823, 11.375], [10.276, 7.886, 8.316], [8.275, 9.634, 7.672], [0.673, 5.413, 7.434], [8.101, 4.792, 10.57], [6.567, 9.819, 5.528], [1.008, 6.305, 9.874], [2.826, 9.947, 11.8], [7.968, 6.648, 6.542], [7.908, 8.047, 12.262], [10.433, 0.871, 7.737], [6.603, 4.826, 8.534], [8.123, 7.456, 13.724], [10.237, 1.318, 6.182], [4.953, 10.109, 13.659], [0.704, 3.058, 13.49], [7.661, 1.74, 11.919], [1.28, 6.647, 11.433], [8.426, 7.992, 5.686], [3.917, 1.924, 11.358], [4.663, 2.513, 12.681], [3.906, 7.888, 8.092], [5.287, 4.852, 10.825], [9.047, 0.356, 5.558], [1.273, 0.52, 8.568], [5.052, 3.951, 6.712], [8.095, 9.594, 6.06], [8.754, 8.41, 8.624], [4.316, 2.21, 14.223], [5.362, 8.083, 10.616], [3.262, 2.494, 9.956], [2.573, 0.771, 6.028], [4.541, 2.48, 7.163], [5.128, 10.182, 6.193], [0.912, 8.245, 11.717], [10.444, 2.181, 12.388], [7.696, 9.279, 11.26], [4.847, 7.869, 12.117], [6.642, 5.342, 10.068], [6.255, 9.419, 10.541], [3.753, 4.936, 11.363], [2.883, 4.02, 10.352], [0.489, 5.648, 12.393], [2.347, 10.496, 7.464], [6.26, 2.339, 12.451], [4.578, 6.407, 7.943], [9.023, 3.487, 10.103], [10.299, 3.077, 11.018], [6.43, 6.935, 10.214], [7.974, 2.242, 10.4], [7.896, 7.128, 8.111], [5.435, 1.147, 6.875], [3.135, 2.264, 6.367], [9.962, 4.317, 7.155], [7.804, 0.143, 12.074], [4.354, 2.448, 8.769], [2.32, 7.533, 7.853], [6.473, 6.124, 6.184], [8.878, 5.3, 6.432], [1.109, 0.936, 5.348], [4.119, 8.315, 9.618], [0.96, 6.769, 8.328], [9.624, 3.639, 8.602], [4.681, 8.892, 7.078], [5.628, 5.337, 7.335], [1.935, 1.782, 9.379], [3.78, 10.468, 5.269], [0.464, 0.621, 12.072], [2.906, 6.278, 11.592], [1.046, 9.957, 9.761], [6.306, 5.561, 20.577], [7.561, 2.059, 22.159], [4.159, 5.475, 18.36], [1.94, 1.649, 16.665], [9.029, 5.564, 20.764], [6.307, 2.06, 20.577], [6.269, 0.311, 22.534], [4.404, 0.372, 15.396], [6.267, 7.316, 22.533], [2.44, 4.64, 18.442], [4.05, 4.117, 12.799], [7.033, 6.292, 14.005], [1.014, 3.812, 22.525], [10.145, 7.312, 21.052], [2.379, 0.51, 15.257], [10.151, 7.268, 18.888], [8.19, 8.649, 14.834], [0.449, 9.129, 18.234], [5.655, 1.833, 18.076], [7.563, 9.058, 22.159], [7.913, 6.293, 16.677], [3.781, 2.062, 20.773], [6.309, 9.057, 20.575], [10.144, 3.812, 21.051], [1.015, 0.311, 22.526], [2.294, 5.676, 14.505], [9.031, 9.061, 20.765], [2.248, 7.526, 18.136], [5.098, 3.789, 18.808], [4.893, 7.314, 21.063], [0.461, 5.937, 16.362], [8.71, 7.31, 22.582], [3.456, 3.812, 22.585], [4.882, 7.361, 18.913], [6.268, 3.814, 22.534], [2.209, 3.445, 15.824], [8.708, 3.812, 22.577], [2.306, 9.061, 22.159], [10.136, 3.96, 18.865], [1.014, 7.312, 22.526], [9.592, 6.797, 14.147], [7.657, 2.126, 17.863], [3.743, 4.317, 15.022], [10.384, 1.693, 16.746], [9.465, 2.112, 18.409], [1.057, 5.556, 20.569], [5.877, 4.288, 15.544], [2.307, 5.56, 22.157], [7.562, 5.562, 22.158], [0.796, 8.522, 16.25], [4.946, 0.142, 18.942], [3.922, 5.904, 16.434], [10.144, 0.313, 21.053], [3.779, 9.064, 20.773], [3.455, 0.312, 22.588], [3.78, 5.563, 20.771], [1.054, 2.06, 20.571], [8.71, 0.31, 22.58], [4.895, 0.313, 21.064], [10.03, 0.289, 19.02], [9.479, 7.537, 16.083], [2.474, 7.365, 15.793], [3.66, 9.088, 18.368], [4.895, 3.814, 21.062], [2.093, 10.359, 18.087], [0.299, 4.919, 14.248], [2.84, 8.243, 14.097], [1.056, 9.057, 20.571], [9.027, 2.061, 20.765], [2.308, 2.061, 22.157], [3.453, 7.312, 22.586], [0.758, 5.571, 18.356], [8.35, 0.54, 15.53], [3.993, 8.976, 16.452], [3.947, 1.837, 17.02], [9.038, 9.076, 17.325], [8.877, 2.12, 12.942], [7.421, 7.792, 18.681], [6.113, 0.691, 16.385], [3.812, 9.031, 12.923], [8.9, 4.313, 14.952], [7.393, 5.142, 15.343]]}, "run_times": ["melt and quench of 2 cells with the learned potential PET-MAD, 64 runs (154 atoms): 1,842 to 5,367 s each on 4 vCPUs (AMD EPYC, Intel Xeon).", "r²SCAN relaxation, 128 runs (154 atoms): 109 to 813 s each on 16 vCPUs (AMD EPYC, Intel Xeon).", "HSE06 single point, 4 runs (154 atoms): 447 to 645 s each on 16 vCPUs (AMD EPYC)."]}